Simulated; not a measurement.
{"formula": "YPtZn", "space_group": "P-62m", "property": "orbital make-up of the electronic states", "method": {"name": "r²SCAN, with Löwdin's projections of the states", "program": "our DFT code", "known_error": "In our tests on 61 crystals, our DFT code and VASP agreed within 0.05 eV on a centre and 1 point on a share nine times in ten, but another choice of orbitals often changes a share by 10 to 60% of itself, and typically moves a centre by 0.1 eV, or by 0.3 for an early metal's d and 0.7 for a metal's p."}, "notes": ["Our DFT code projects the states on free atoms' orbitals, made orthogonal by Löwdin's method, and our own script averages over energy, so counts and shares are approximate.", "A shell's centre is the mean energy of the middle 80% of its filled states, over all its element's atoms, and its marks are the means around their 10% and 90% points. Its count includes its share of the bonds, so a formally empty shell has one too.", "In our tests against measurement (in arXiv:1505.05245 and arXiv:2007.11150), r²SCAN put the d states of Zn and Cd 1.6 to 3.2 eV too high.", "Energies are from the Fermi level, and states are counted down to −12 eV, or −17 for Y 4d and Zn 3d. A shell may have gaps between its marks, so its centre is a mean and needn't be a level. Weight in a distant band can pull a mark far out, and the centre too.", "Densities of states are of both spins, and are converged to about 5%, except beside narrow peaks and in dips. Those at the Fermi level are averaged over about 0.1 eV, so beside a steep edge they take in its tail.", "The d shell of Y is wide enough to take in part of the neighbours' states, so its weight in the filled states and at the Fermi level can be too high.", "These states are calculated without spin–orbit coupling, which would split Pt 5d."], "caution": "Some of these results are doubtful; see the notes after them.", "structure": {"cell": {"a": 7.215, "c": 3.892}, "sites": [["Y", "3f", 0.4055, 0, 0], ["Pt", "1a", 0, 0, 0], ["Pt", "2d", "1/3", "2/3", 0.5], ["Zn", "3g", 0.7526, 0, 0.5]], "relaxed_in": "r²SCAN", "starting_structure": "a calculated one from the Open Quantum Materials Database"}, "values": {"filled_shells": {"Y 4d": {"electrons_per_atom": 2.2, "centre_eV": -2.82, "lower_mark_eV": -5.6, "upper_mark_eV": -0.3}, "Pt 5d": {"electrons_per_atom": 9.1, "centre_eV": -3.59, "lower_mark_eV": -4.8, "upper_mark_eV": -2.6}, "Zn 3d": {"electrons_per_atom": 10.0, "centre_eV": -7.32, "lower_mark_eV": -7.5, "upper_mark_eV": -7.0}}, "states_at_the_fermi_level_per_eV_per_atom": 0.77, "mean_states_per_eV_per_atom_in_ranges_from_the_fermi_level": {"−1.5 to 0 eV": 0.37, "−0.3 to 0 eV": 0.58, "0 to 0.3 eV": 0.68, "0 to 1.5 eV": 0.56}, "shares_at_the_fermi_level_percent": {"Y 4d": 50, "Pt 5d": 9, "the rest": 40}, "states_at_the_fermi_level_per_eV_per_atom_of_its_element": {"Y 4d": 1.17, "Pt 5d": 0.2, "Zn 3d": 0.009}}, "ground_state": {"method": "r²SCAN", "program": "our DFT code", "energy_above_hull_meV_per_atom": 14, "magnetic_order": "none"}, "notes_on_the_results": {"notes": ["Within 1.5 eV of the Fermi level the density of states, per eV and atom and averaged over about 0.1 eV, is highest (0.77) at the Fermi level. It stays above half of that from −0.62 to +1.38 eV. Within 1.5 eV of the Fermi level it is lowest (0.22) at −1.05 eV.", "The rest of the states lies in shells that aren't named, such as most elements' outer s, or in no orbital, as between the atoms. At the Fermi level it is so large that the named shells are a poor description. Most metals' empty p shells aren't projected on, so their neighbours' counts and shares take in part of that weight.", "The remaining notes are on the crystal's structure and ground state.", "The crystal lies 14 meV per atom above another structure of this formula, one built by analogy with a form of ErPtZn, in space group Pnma."]}, "run_times": {"this_property": ["Our DFT code, r²SCAN single point with density of states (9 atoms, 324 k-points, 2,057-point k-mesh for the density of states): 21 s on 16 vCPUs (AMD EPYC)."]}}